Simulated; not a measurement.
{"formula": "Mg4Ta2O9", "space_group": "P-3c1", "property": "dielectric response", "method": {"name": "r²SCAN perturbation theory, at 0 K", "program": "dft", "known_error": "In our tests against measurements, in r²SCAN, electronic permittivities under 5, in transition metals' compounds, were typically 10% off (4 crystals), and static ones under 20 were 4% off (85, mostly measured at room temperature)."}, "notes": ["The indices and the reflectance, at normal incidence, hold well below the gap and above the vibrations, and the polarisability is by Clausius and Mossotti's relation. A single permittivity is a mean over directions, and the single index and the reflectance follow from the mean electronic permittivity. The principal indices are listed lowest first, and the birefringence is their spread.", "Tensors have x along a and y in the plane of a and b, and a Born tensor is that of the atom at its site's listed position, with a row for each direction of the field. An element's sites are numbered in the structure's order.", "The listed frequencies are harmonic, at Γ and transverse, with each degenerate set given once. Stability away from Γ wasn't calculated.", "The values leave out spin–orbit coupling.", "The remaining notes are on the crystal's structure and ground state.", "In a wide-gap oxide of Ti, V, Nb, Ta, Mo or W, the gap in r²SCAN is typically 0 to 15% below the measured edge of absorption, by our tests."], "values": {"static_permittivity": 11.9, "electronic_permittivity": 3.59, "ionic_permittivity": 8.33, "refractive_index": 1.89, "principal_refractive_indices": [1.882, 1.901, 1.901], "birefringence": 0.019, "reflectance_below_the_gap": 0.096, "electronic_polarisability_Å3_per_formula_unit": 17.9, "static_permittivity_tensor": [[11.4, 0, 0], [0, 11.4, 0], [0, 0, 12.9]], "electronic_permittivity_tensor": [[3.61, 0, 0], [0, 3.61, 0], [0, 0, 3.54]], "born_charges_e": [{"site": "Mg1", "mean": 2.46, "tensor": [[2.35, 0.05, 0], [-0.05, 2.35, 0], [0, 0, 2.69]]}, {"site": "Mg2", "mean": 2.08, "tensor": [[2.33, -0.04, 0], [0.04, 2.33, 0], [0, 0, 1.58]]}, {"site": "Ta", "mean": 5.16, "tensor": [[5.14, 0.07, 0], [-0.07, 5.14, 0], [0, 0, 5.19]]}, {"site": "O1", "mean": -2.14, "tensor": [[-2.66, 0, 0], [0, -1.41, 0.14], [0, 0.17, -2.34]]}, {"site": "O2", "mean": -2.16, "tensor": [[-1.66, 0.65, 0.38], [0.61, -2.86, -0.63], [0.5, -0.75, -1.98]]}], "infrared_active_frequencies_cm-1": [77, 196, 219, 238, 294, 302, 309, 321, 331, 362, 384, 395, 416, 432, 437, 482, 581, 617, 623, 626, 766], "permittivity_that_each_adds": [0.09, 0.01, 0.08, 0.08, 1.74, 1.13, 0.75, 0.0, 0.68, 0.08, 0.83, 0.3, 0.72, 0.16, 0.16, 0.58, 0.0, 0.18, 0.15, 0.56, 0.04], "other_optical_frequencies_cm-1": [82, 118, 120, 191, 200, 216, 221, 252, 257, 267, 279, 307, 324, 328, 338, 354, 362, 363, 377, 380, 393, 401, 414, 419, 458, 472, 484, 514, 581, 637, 642, 674, 675, 700, 812, 814, 818], "highest_polar_longitudinal_frequency_cm-1": 809}, "measured": ["The measured static permittivity is 11.5, by microwave dielectric measurement, on a ceramic (Ogawa et al., Journal of the European Ceramic Society, 2003).", "A static permittivity can change greatly with temperature where a phonon is soft.", "Measured: highest zone-centre phonon 823 cm⁻¹ (powder, 84 K, Raman scattering).", "Measured: static permittivity 10 (ceramic, microwave frequency).", "Measured: static permittivity 14 (ceramic, at microwave frequency)."], "structure": {"cell": {"a": 5.155, "c": 14.029}, "sites": [["Mg", "4d", "1/3", "2/3", 0.0162], ["Mg", "4d", "1/3", "2/3", 0.3094], ["Ta", "4c", 0, 0, 0.1427], ["O", "6f", 0.2885, 0, 0.25], ["O", "12g", 0.0287, 0.3467, 0.9153]], "relaxed_in": "r²SCAN", "starting_structure": "a measured one from the Crystallography Open Database"}, "ground_state": {"method": "r²SCAN", "program": "dft", "energy_above_hull_meV_per_atom": 0, "magnetic_order": "none"}, "notes_on_the_results": {"notes": ["Of the 8.33 that the ions add to the mean permittivity, 1.74 comes from the vibration at 294 cm⁻¹ (kinetic energy 76% O and 18% Mg), 1.13 from that at 302 cm⁻¹ (58% O and 42% Mg) and 0.83 from that at 384 cm⁻¹ (82% O and 17% Mg). The polar vibrations' mean frequency, weighted by what each adds and taken over inverse squares, is 346 cm⁻¹. That leaves out those under 196 cm⁻¹, which together add only 0.09.", "The lowest optical vibration's kinetic energy is 71% Ta, 16% O and 13% Mg, and the highest one's 97% O.", "The structure's symmetry forbids piezoelectricity."]}, "run_times": {"this_property": ["r²SCAN DFPT Γ-point phonons, permittivity and Born charges with their ground state (30 atoms, 36 k-points, 36-point k-mesh for the field's response in a reduced basis): 6.0 min on 16 vCPUs (AMD EPYC)."]}}